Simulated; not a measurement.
{"formula": "NaNiPuSe3", "space_group": "Cmcm", "property": "band gap", "method": {"name": "HSE06, without phonons or spin–orbit coupling", "program": "dft", "known_error": "We have no test on such magnets, and in our tests on four magnetic dioxides of actinides HSE06 missed the measured gap by 0.3 eV on average."}, "notes": ["Whether the gap is direct is judged in the zone of the magnetic cell, which is twice as large as the crystal's primitive cell and folds its bands.", "HSE06 can open a false gap in a magnetic chalcogenide, pnictide or intermetallic compound of V, Cr, Fe, Co or Ni that is really a metal, or make a real gap far too wide: in one of our tests three times the measured one.", "HSE06 with spin–orbit coupling isn't set up here for magnets.", "Spin–orbit coupling, which is left out, splits a partly filled f shell, and may change this gap markedly.", "The remaining notes are on the crystal's structure and ground state.", "A partly filled 5f shell has several states in r²SCAN, and a calculation can end in one that is up to 0.1 eV per atom above the lowest, with another gap and another ranking of the magnetic orders.", "r²SCAN puts the filled 5f levels of plutonium too high and the empty ones too low, which can close a gap.", "Without a U, r²SCAN can turn an insulating sulfide or selenide with moments into a metal, as r²SCAN did GaV₄S₈ in our tests, though most such metals had no gap in HSE06 either.", "r²SCAN can give a metal moments that are too large, or that the real one lacks, and can choose the wrong order."], "caution": "The crystal's structure or ground state is in some doubt; see the notes after the results.", "values": {"band_gap_eV": 0.14, "gap_type": "direct", "least_direct_gap_eV": 0.14, "band_gap_with_spin_orbit_eV": null}, "structure": {"cell": {"a": 4.116, "b": 13.167, "c": 10.775}, "sites": [["Na", "4c", 0, 0.2432, 0.25], ["Ni", "4c", 0, 0.5195, 0.25], ["Pu", "4a", 0, 0, 0], ["Se", "4c", 0, 0.9228, 0.25], ["Se", "8f", 0, 0.3658, 0.5783]], "relaxed_in": "r²SCAN", "starting_structure": "a calculated one from the Alexandria database"}, "ground_state": {"method": "r²SCAN", "program": "dft", "energy_above_hull_meV_per_atom": 72, "band_gap_eV": 0.0, "band_gap_with_spin_orbit_eV": 0.0, "magnetic_order": "antiferromagnetic", "kind_of_order_is_decided_in_this_method": false}, "notes_on_the_results": {"notes": ["The remaining notes are on the crystal's structure and ground state.", "The ground state's moments on plutonium are the spins alone, without the orbital moments that spin–orbit coupling brings. The real moments on plutonium, and their order, may be quite different, or they may vanish.", "The magnetic order is undecided, since the lowest states are too close to rank with confidence."]}, "run_times": {"this_property": ["HSE06 single point with band energies, 3 runs (24 atoms, 32 k-points, bands at 4 k-points, spin-polarised): 80 min to 2.5 h each on 32 vCPUs (Intel Xeon), summing to 6.2 h.", "PBEsol+U single point, 2 runs (24 atoms, 6 k-points, spin-polarised): 41 s to 3.0 min each on 4 vCPUs (Intel Xeon).", "PBEsol+U search for the lowest filling of the orbitals (24 atoms, 6 k-points, spin-polarised, light settings): 17 min on 4 vCPUs (Intel Xeon).", "Together these used 200 vCPU-hours."]}}